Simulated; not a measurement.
{"formula": "BaSi6N8", "space_group": "Imm2", "property": "point defect", "of": {"defect": "interstitial H"}, "method": {"name": "DD-RSH-CAM supercell at one k-point, with the atoms held where r²SCAN left them after a search in PBEsol, and corrected for its size", "program": "VASP 6.6.1, with our DFT code for the band gap and the permittivities, and pydefect 0.10.1 for the correction", "known_error": "Hydrogen's levels were 0.13 eV from measured ones on average in eight semiconductors, though in wide gaps it came out deep where a shallow state is also seen."}, "notes": ["Charges from +1 to −1 were calculated, in a supercell of 90 atoms whose images lie 9.7 Å apart. There, at one mean-value k-point, away from Γ, VASP relaxed 13 defect structures with PBEsol, and then, with r²SCAN, the best at each charge that the defect held. A relaxation stops, often at its first step in the second functional, once it is predicted to gain under 4 meV more in the first or 8 meV in the second, and that gain is counted. One that runs out of steps may have up to 50 meV left. The size correction (after Kumagai and Oba) uses a static permittivity of 10.2 to 11.1 by axis.", "Only its likeliest places were calculated, so a lower one may have been missed. Only the nearest neighbours are listed, so longer bonds may be left out.", "The remaining notes are on the crystal's structure and ground state.", "The gap in r²SCAN is typically 20 to 30% too narrow, by our tests."], "caution": "Some of these results are doubtful; see the notes after them.", "values": {"host_band_gap_eV": 5.4, "stable_charges": null, "transition_levels": [{"charges": "+1/-1", "above_valence_band_eV": null, "below_conduction_band_eV": null}]}, "structure": {"cell": {"a": 7.938, "b": 9.356, "c": 4.841}, "sites": [["Ba", "2a", 0, 0, 0], ["Si", "4d", 0, 0.3715, 0.4835], ["Si", "8e", 0.2011, 0.3392, 0.9884], ["N", "4c", 0.2154, 0, 0.5445], ["N", "4d", 0, 0.3176, 0.1386], ["N", "8e", 0.1794, 0.2982, 0.6371]], "relaxed_in": "r²SCAN", "starting_structure": "a calculated one from the Materials Project"}, "ground_state": {"method": "r²SCAN", "program": "our DFT code", "energy_above_hull_meV_per_atom": 0, "magnetic_order": "none"}, "notes_on_the_results": {"notes": ["VASP then ran DD-RSH-CAM on two of the defect's structures and on the perfect cell, with the atoms held. Those are the states that were stable in r²SCAN or might become so, and the hybrid hasn't tested any other charge. The valence-band top is the perfect cell's highest level, moved by r²SCAN's step from its k-point to the true top, and the gap of 5.4 eV is DD-RSH-CAM's by our DFT code. DD-RSH-CAM's share of exact exchange falls from 100% at short range to 23% at long range, which is the inverse of the crystal's electronic permittivity, and is half way between at 0.3 Å.", "As the Fermi level rises through the gap, the defect's charge seems to go from +1 to −1. (+1/−1) isn't settled: at a charge of 0, the search for a trapped electron found only one that has at most a quarter of its orbital on any one atom, and whose depth this method can't give. Whatever that state's energy, the charges +1 and −1 cross 3.66 eV above the valence-band top and 1.74 eV below the conduction-band bottom, so the donor level is at least that deep. The charge of −1 may not be stable at all, since the state at a charge of 0 may lie lower.", "Counting from the valence-band top, the study from r²SCAN's energies, in HSE06's gap of 4.5 eV, has (+1/−1) unsettled at 3.04 eV.", "At a charge of +1, it has 1 N at 1.04 Å. At a charge of −1, it has 4 Si at 1.79 to 2.18 Å."]}, "run_times": {"this_property": ["Our DFT code, r²SCAN DFPT permittivity and Born charges with their ground state (15 atoms, 45 k-points, further k-points of its own for the field's response): 8 s on 16 vCPUs (AMD EPYC).", "Our DFT code, RPA@r²SCAN dielectric matrix at one q-point with its ground state (15 atoms, 3 k-points, 750 empty bands, 150 eV screening cutoff): 14 s on 16 vCPUs (AMD EPYC).", "Our DFT code, DD-RSH-CAM single point (15 atoms, 32 k-points): 24 s on 16 vCPUs (AMD EPYC).", "Our DFT code, DD-RSH-CAM's screened stand-in single point with band energies (15 atoms, 32 k-points, bands at 2 k-points): 42 s on 16 vCPUs (AMD EPYC).", "Our DFT code, r²SCAN single point (15 atoms, 45 k-points): 5 s on 4 vCPUs (AMD EPYC).", "Our DFT code, HSE06 single point with band energies (15 atoms, 32 k-points, bands at 2 k-points): 37 s on 16 vCPUs (AMD EPYC).", "Our DFT code, r²SCAN single point with band energies (15 atoms, 135 k-points, bands at 4 k-points): 9 s on 4 vCPUs (AMD EPYC).", "Our DFT code, r²SCAN DFPT Γ-point phonons, permittivity and Born charges with their ground state (15 atoms, 45 k-points, further k-points of its own for the field's response): 22 s on 16 vCPUs (AMD EPYC).", "pydefect, finite-size charge corrections, 18 runs: 2 to 4 s each on 4 vCPUs, summing to 48 s.", "Its runs, timed or not, include those on the perfect crystal, and the semilocal search for the defect's structures."]}}